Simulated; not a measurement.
{"material": "amorphous Zr₀.₆Al₀.₄O₁.₈ on InSb", "family": "amorphous insulators on silicon, germanium and other cubic channels", "design": {"channel": "InSb", "host": "Zr", "guest": "Al", "share": 0.4, "nitrogen": 0}, "what": "one periodic stack of amorphous Zr₀.₆Al₀.₄O₁.₈ and InSb(001), with two interfaces", "formula": "Al26In48Zr39O129Sb40", "method": "A stack is periodic, with two abrupt interfaces on InSb(001), and has no native oxide, interlayer, hydrogen or fixed charge. Both of the channel's faces end in In. The insulator has just enough extra anions to take the electrons of the faces' cut bonds. The insulator was melted and quenched between the faces by the learned potential PET-MAD, with every mass set to 25 u, under restraints that keep the channel whole, its back bonds free of anions, the anions apart and the film unpolarised. Then r²SCAN relaxed it for up to about eight steps at one k-point, with the channel's inner planes held, and lined up the two sides by the potentials at their atoms. The insulator's edges are medians over 6 cells of the glass alone, which PET-MAD quenched and r²SCAN relaxed. They are from PBE0 with 1/ε∞ of exact exchange, in one snapshot of PET-MAD's zero-point and 300 K vibrations. The channel's edges are HSE06's at r²SCAN's lattice, with the valence edge raised as spin–orbit coupling raises r²SCAN's. The code is our DFT code, but for the channel's lattice and spin–orbit shift and the glass's ε∞, which are VASP's.", "check_against_measurements": {"summary": "This method failed its check, against internal photoemission from one group on 12 channels and photoemission from seven groups on silicon. Between channels, a change in the insulator's conduction edge over the channel's valence edge was 0.68 eV off (root mean square), where 0.5 was allowed and predicting no change gives 0.70. A change of insulator was 0.69 eV off for electrons, against 0.64, and 0.87 for holes, against 0.92. Without silica, both were about twice as far off as predicting no change. Against internal photoemission, the conduction edges of insulators other than silica lay 0.5 eV too low on silicon, on average, and 0.5 eV too high on germanium. Barriers for holes were 0.7 eV too high on average, and Al₂O₃'s and HfO₂'s on silicon 0.9 to 2.3 eV too high. Nine of the alloy channels weren't compared, SiGe among them. The channel's gap, which the barrier for electrons subtracts, is unchecked, as are the density, the permittivity and the bonds.", "properties": {}}, "caveats": ["The potential feels no long-range field, and it sets where the ions near the interface end up, and so the interface's dipole. Melting eight pairs again in r²SCAN moved their mean barriers by up to 0.7 eV, and the standard errors leave that out.", "A stack has a gap if r²SCAN gives it over 0.3 eV at its one k-point. The others are averaged in, and the mean is unsound if they are the majority.", "By our own rule, a cell is partly crystallised if its cations' strongest Bragg peak is over half a perfect crystal's. Glassy ones have 0.15 to 0.4 of it, and some lie between.", "The hybrid's gaps of these glasses can miss those of real films by about 2 eV either way. Silica's is 9.9 eV against a measured 8.9 (Afanas'ev and Stesmans, 2000)."], "caution": "Some of these results are doubtful; see the notes after them.", "this_stack": {"electron_barrier_ev": 2.936, "hole_barrier_ev": 3.128, "r2scan_gap_at_one_k_point_ev": 0.992}, "mean_of_all_stacks": {"electron_barrier_ev": 2.951, "hole_barrier_ev": 3.113, "percent_with_a_gap": 100.0}, "partly_crystallised": false, "strongest_bragg_peak_of_the_cations": 0.18, "mean_atom_of_the_channel_faces": {"bonds_to_insulator_anions": 2.438, "bonds_to_insulator_cations": 0.25, "bonds_along_the_face": 0.125, "share_with_under_four_bonds": 0.0}, "largest_force_left_ev_angstrom": 0.307, "quench_ps": 14.1, "structure_from_learned_potential": {"lattice_angstrom": [[13.113, 0.0, 0.0], [0.0, 13.113, 0.0], [0.0, 0.0, 32.438]], "sites_fractional": [["In", 0.0098, 0.9787, 0.5042], ["In", 0.2744, 0.3022, 0.4996], ["In", 0.9269, 0.5014, 0.5125], ["In", 0.3046, 0.7544, 0.5239], ["In", 0.4495, 0.9964, 0.5025], ["In", 0.7836, 0.2575, 0.5019], ["In", 0.5093, 0.5048, 0.4938], ["In", 0.6854, 0.7054, 0.5017], ["Sb", 0.1075, 0.3946, 0.459], ["Sb", 0.3571, 0.1376, 0.4514], ["Sb", 0.1367, 0.8482, 0.4594], ["Sb", 0.3679, 0.6313, 0.455], ["Sb", 0.64, 0.3694, 0.4537], ["Sb", 0.8866, 0.1143, 0.4504], ["Sb", 0.6086, 0.8813, 0.4612], ["Sb", 0.854, 0.6315, 0.4519], ["In", 0.0077, 0.2541, 0.4054], ["In", 0.2385, 0.9907, 0.4054], ["In", 0.0013, 0.7511, 0.4047], ["In", 0.2405, 0.4943, 0.4046], ["In", 0.5023, 0.2497, 0.4049], ["In", 0.7471, 0.9989, 0.4054], ["In", 0.499, 0.7548, 0.4048], ["In", 0.7491, 0.4965, 0.4011], ["Sb", 0.125, 0.125, 0.3537], ["Sb", 0.375, 0.375, 0.3537], ["Sb", 0.125, 0.625, 0.3537], ["Sb", 0.375, 0.875, 0.3537], ["Sb", 0.625, 0.125, 0.3537], ["Sb", 0.875, 0.375, 0.3537], ["Sb", 0.625, 0.625, 0.3537], ["Sb", 0.875, 0.875, 0.3537], ["In", 0.0, 0.0, 0.3032], ["In", 0.25, 0.25, 0.3032], ["In", 0.0, 0.5, 0.3032], ["In", 0.25, 0.75, 0.3032], ["In", 0.5, 0.0, 0.3032], ["In", 0.75, 0.25, 0.3032], ["In", 0.5, 0.5, 0.3032], ["In", 0.75, 0.75, 0.3032], ["Sb", 0.125, 0.375, 0.2527], ["Sb", 0.375, 0.125, 0.2527], ["Sb", 0.125, 0.875, 0.2527], ["Sb", 0.375, 0.625, 0.2527], ["Sb", 0.625, 0.375, 0.2527], ["Sb", 0.875, 0.125, 0.2527], ["Sb", 0.625, 0.875, 0.2527], ["Sb", 0.875, 0.625, 0.2527], ["In", 0.0, 0.25, 0.2021], ["In", 0.25, 0.0, 0.2021], ["In", 0.0, 0.75, 0.2021], ["In", 0.25, 0.5, 0.2021], ["In", 0.5, 0.25, 0.2021], ["In", 0.75, 0.0, 0.2021], ["In", 0.5, 0.75, 0.2021], ["In", 0.75, 0.5, 0.2021], ["Sb", 0.125, 0.125, 0.1516], ["Sb", 0.375, 0.375, 0.1516], ["Sb", 0.125, 0.625, 0.1516], ["Sb", 0.375, 0.875, 0.1516], ["Sb", 0.625, 0.125, 0.1516], ["Sb", 0.875, 0.375, 0.1516], ["Sb", 0.625, 0.625, 0.1516], ["Sb", 0.875, 0.875, 0.1516], ["In", 0.0054, 0.9948, 0.0999], ["In", 0.2586, 0.2464, 0.0975], ["In", 0.0116, 0.4892, 0.1031], ["In", 0.2613, 0.739, 0.1011], ["In", 0.5115, 0.9907, 0.1002], ["In", 0.7521, 0.2471, 0.1009], ["In", 0.4952, 0.5036, 0.0983], ["In", 0.7484, 0.7527, 0.1021], ["Sb", 0.1382, 0.3865, 0.0458], ["Sb", 0.4063, 0.1319, 0.0492], ["Sb", 0.1497, 0.8789, 0.0541], ["Sb", 0.3708, 0.6204, 0.0421], ["Sb", 0.6203, 0.3663, 0.0528], ["Sb", 0.884, 0.1285, 0.0495], ["Sb", 0.6535, 0.8867, 0.0473], ["Sb", 0.9, 0.6352, 0.0612], ["In", 0.989, 0.2808, 0.9995], ["In", 0.3064, 0.9824, 0.0045], ["In", 0.0361, 0.7401, 0.007], ["In", 0.2224, 0.508, 0.9781], ["In", 0.5646, 0.2028, 0.99], ["In", 0.7622, 0.0532, 0.9832], ["In", 0.4967, 0.7781, 0.0055], ["In", 0.7724, 0.4989, 0.0229], ["O", 0.2038, 0.6101, 0.8932], ["Zr", 0.5077, 0.1376, 0.7824], ["O", 0.3566, 0.446, 0.7021], ["O", 0.2106, 0.1209, 0.6063], ["O", 0.1119, 0.2171, 0.9483], ["O", 0.195, 0.696, 0.7516], ["Zr", 0.3293, 0.4862, 0.642], ["Zr", 0.9225, 0.7383, 0.8695], ["O", 0.4291, 0.1921, 0.7351], ["O", 0.782, 0.7315, 0.5516], ["Al", 0.0874, 0.344, 0.7173], ["O", 0.6503, 0.202, 0.7608], ["O", 0.8324, 0.1754, 0.6979], ["Zr", 0.0559, 0.8148, 0.6038], ["O", 0.0662, 0.8379, 0.9464], ["O", 0.4411, 0.0693, 0.8964], ["O", 0.4198, 0.3796, 0.5125], ["O", 0.3773, 0.1331, 0.8263], ["Zr", 0.0699, 0.7328, 0.7867], ["Zr", 0.0095, 0.1384, 0.9156], ["O", 0.0912, 0.0046, 0.8904], ["Zr", 0.1291, 0.966, 0.8309], ["O", 0.5125, 0.272, 0.5894], ["Al", 0.5322, 0.8904, 0.7315], ["O", 0.6267, 0.9733, 0.8807], ["O", 0.0149, 0.2024, 0.8598], ["O", 0.5659, 0.6169, 0.7693], ["O", 0.8143, 0.5992, 0.726], ["O", 0.6034, 0.8304, 0.7696], ["Zr", 0.314, 0.2895, 0.7143], ["O", 0.8563, 0.2211, 0.7872], ["O", 0.9671, 0.8694, 0.5598], ["O", 0.3897, 0.7028, 0.5789], ["Al", 0.8742, 0.0864, 0.8008], ["O", 0.7858, 0.0246, 0.7682], ["Zr", 0.4237, 0.0491, 0.6829], ["O", 0.0503, 0.8189, 0.8397], ["Zr", 0.9588, 0.3115, 0.8266], ["O", 0.8575, 0.3821, 0.9942], ["O", 0.7955, 0.8666, 0.6159], ["Al", 0.4969, 0.2955, 0.6436], ["O", 0.4376, 0.5965, 0.6551], ["O", 0.1179, 0.0744, 0.7247], ["Zr", 0.1785, 0.0435, 0.6672], ["O", 0.2246, 0.0061, 0.9543], ["Al", 0.8335, 0.848, 0.5635], ["O", 0.3818, 0.679, 0.7386], ["O", 0.0013, 0.605, 0.7488], ["Zr", 0.468, 0.5594, 0.7226], ["O", 0.5855, 0.78, 0.9403], ["O", 0.224, 0.2458, 0.7615], ["Al", 0.3996, 0.006, 0.8484], ["Al", 0.662, 0.4683, 0.668], ["O", 0.1409, 0.0273, 0.5429], ["O", 0.218, 0.8128, 0.5852], ["O", 0.1593, 0.9002, 0.6962], ["O", 0.2301, 0.6063, 0.6241], ["Zr", 0.0375, 0.939, 0.7357], ["O", 0.7532, 0.4227, 0.9224], ["Zr", 0.0455, 0.1018, 0.5878], ["Al", 0.2119, 0.2994, 0.9331], ["O", 0.2993, 0.2899, 0.5645], ["O", 0.5155, 0.1634, 0.6545], ["O", 0.3559, 0.5305, 0.9407], ["O", 0.4607, 0.3857, 0.8823], ["Al", 0.4399, 0.4367, 0.8268], ["O", 0.3355, 0.9071, 0.5294], ["O", 0.5614, 0.3823, 0.6728], ["O", 0.3991, 0.9161, 0.7231], ["O", 0.1567, 0.4401, 0.7401], ["Zr", 0.856, 0.5604, 0.7828], ["Zr", 0.7479, 0.7559, 0.9559], ["O", 0.5009, 0.9932, 0.8077], ["O", 0.7917, 0.7107, 0.9032], ["O", 0.1524, 0.4218, 0.9221], ["Zr", 0.93, 0.6771, 0.696], ["O", 0.766, 0.4027, 0.7661], ["O", 0.5965, 0.5798, 0.8967], ["O", 0.6592, 0.008, 0.5934], ["O", 0.5131, 0.9748, 0.6394], ["O", 0.4252, 0.4712, 0.5915], ["O", 0.9015, 0.3407, 0.5297], ["O", 0.7739, 0.5281, 0.8405], ["O", 0.1633, 0.1165, 0.8132], ["O", 0.0256, 0.2583, 0.7543], ["O", 0.5658, 0.2208, 0.8332], ["Al", 0.6574, 0.5167, 0.9381], ["Zr", 0.5439, 0.1063, 0.5957], ["O", 0.9366, 0.6656, 0.8161], ["O", 0.9287, 0.98, 0.6904], ["O", 0.3056, 0.7702, 0.6648], ["Al", 0.3322, 0.8109, 0.8696], ["O", 0.7505, 0.864, 0.8369], ["O", 0.8146, 0.5271, 0.5562], ["O", 0.8392, 0.5931, 0.6454], ["O", 0.2799, 0.2496, 0.8892], ["O", 0.5856, 0.812, 0.6923], ["O", 0.2977, 0.1403, 0.6845], ["O", 0.4258, 0.8986, 0.9728], ["Al", 0.9895, 0.3574, 0.5703], ["Al", 0.7991, 0.3128, 0.954], ["O", 0.8904, 0.7966, 0.9784], ["O", 0.5741, 0.7278, 0.8488], ["O", 0.0475, 0.1361, 0.6532], ["O", 0.792, 0.9442, 0.531], ["O", 0.9098, 0.2458, 0.9387], ["Zr", 0.6352, 0.8784, 0.6378], ["O", 0.7008, 0.1775, 0.549], ["Al", 0.9402, 0.8957, 0.9463], ["O", 0.7161, 0.2133, 0.9668], ["O", 0.128, 0.3669, 0.8357], ["O", 0.5608, 0.0278, 0.7281], ["O", 0.14, 0.5752, 0.8118], ["Zr", 0.7917, 0.0658, 0.5663], ["O", 0.0519, 0.6732, 0.585], ["Al", 0.0776, 0.5074, 0.7708], ["Zr", 0.5215, 0.9632, 0.9287], ["O", 0.052, 0.4711, 0.552], ["O", 0.9605, 0.4166, 0.6168], ["O", 0.6161, 0.7345, 0.6101], ["O", 0.1755, 0.294, 0.6817], ["O", 0.3032, 0.3463, 0.9683], ["Zr", 0.782, 0.9609, 0.8809], ["O", 0.3617, 0.5379, 0.847], ["Zr", 0.8551, 0.3133, 0.7296], ["O", 0.3141, 0.981, 0.641], ["O", 0.5823, 0.608, 0.5372], ["O", 0.4068, 0.4986, 0.7762], ["Zr", 0.5968, 0.8731, 0.83], ["Al", 0.9023, 0.4688, 0.6601], ["O", 0.9954, 0.0291, 0.7878], ["O", 0.5953, 0.0498, 0.9695], ["Zr", 0.0839, 0.5393, 0.6097], ["Al", 0.5357, 0.7016, 0.9002], ["Zr", 0.3025, 0.6173, 0.7914], ["Zr", 0.6844, 0.3129, 0.8068], ["Al", 0.9219, 0.103, 0.6672], ["O", 0.9298, 0.0297, 0.9503], ["O", 0.1392, 0.6501, 0.9712], ["O", 0.6413, 0.5246, 0.6173], ["O", 0.981, 0.7948, 0.7408], ["O", 0.7387, 0.6697, 0.7904], ["Al", 0.2919, 0.7231, 0.616], ["O", 0.4843, 0.2462, 0.9371], ["O", 0.3157, 0.7383, 0.8241], ["Al", 0.1615, 0.9222, 0.9247], ["Zr", 0.4407, 0.3986, 0.9431], ["O", 0.1934, 0.4249, 0.6174], ["Al", 0.8476, 0.8814, 0.6675], ["O", 0.7967, 0.7771, 0.6968], ["O", 0.2218, 0.8107, 0.9039], ["O", 0.3745, 0.3207, 0.8183], ["O", 0.0217, 0.649, 0.8977], ["O", 0.8451, 0.0769, 0.8531], ["O", 0.9121, 0.8792, 0.8937], ["Zr", 0.1005, 0.4986, 0.873], ["Zr", 0.2788, 0.8061, 0.7194], ["O", 0.1458, 0.8815, 0.7766], ["O", 0.4022, 0.7072, 0.8995], ["Zr", 0.2619, 0.9787, 0.5794], ["O", 0.36, 0.3153, 0.6455], ["Zr", 0.5158, 0.6172, 0.5998], ["Zr", 0.7141, 0.0763, 0.7227], ["Zr", 0.7571, 0.6158, 0.5953], ["O", 0.4265, 0.0604, 0.5639], ["O", 0.8848, 0.0875, 0.6162], ["Zr", 0.4435, 0.2255, 0.876], ["Al", 0.1149, 0.1587, 0.7648], ["O", 0.9663, 0.3853, 0.6992], ["Al", 0.1355, 0.7084, 0.9211], ["O", 0.9539, 0.4373, 0.8725], ["O", 0.9644, 0.4398, 0.7873], ["O", 0.015, 0.5656, 0.6657], ["O", 0.7562, 0.9197, 0.9442], ["Zr", 0.2127, 0.2726, 0.6176], ["Al", 0.3351, 0.5935, 0.8944], ["Al", 0.4205, 0.3517, 0.5652], ["O", 0.7175, 0.6034, 0.9728], ["O", 0.0744, 0.2567, 0.5814], ["O", 0.1091, 0.9636, 0.6168], ["O", 0.9411, 0.0951, 0.5418], ["O", 0.4511, 0.884, 0.8716], ["O", 0.7835, 0.4089, 0.6787], ["Al", 0.8198, 0.4392, 0.8758], ["O", 0.6207, 0.577, 0.6982], ["O", 0.7304, 0.9683, 0.6779], ["Zr", 0.2404, 0.2548, 0.8274], ["O", 0.5681, 0.449, 0.9663], ["Zr", 0.6326, 0.5934, 0.8246], ["Zr", 0.6804, 0.6994, 0.7314], ["O", 0.2781, 0.9416, 0.8467], ["O", 0.965, 0.798, 0.6539], ["O", 0.5827, 0.4351, 0.818], ["O", 0.8007, 0.3237, 0.849]]}, "structure_after_r2scan": {"lattice_angstrom": [[13.113, 0.0, 0.0], [0.0, 13.113, 0.0], [0.0, 0.0, 32.438]], "sites_fractional": [["In", 0.0028, 0.9809, 0.507], ["In", 0.2791, 0.3033, 0.5002], ["In", 0.9232, 0.5037, 0.5118], ["In", 0.2928, 0.7541, 0.5217], ["In", 0.4389, 0.9962, 0.5056], ["In", 0.7906, 0.2563, 0.4981], ["In", 0.5145, 0.5008, 0.4966], ["In", 0.6787, 0.711, 0.5028], ["Sb", 0.112, 0.3979, 0.4597], ["Sb", 0.3581, 0.1388, 0.4516], ["Sb", 0.1322, 0.8489, 0.4621], ["Sb", 0.3735, 0.6278, 0.4566], ["Sb", 0.6431, 0.3706, 0.4531], ["Sb", 0.893, 0.1135, 0.4487], ["Sb", 0.602, 0.8852, 0.4623], ["Sb", 0.8505, 0.6378, 0.4532], ["In", 0.0122, 0.2577, 0.4048], ["In", 0.2377, 0.9901, 0.4064], ["In", 0.001, 0.7512, 0.4052], ["In", 0.2449, 0.4969, 0.405], ["In", 0.5039, 0.2515, 0.4048], ["In", 0.7472, 0.9989, 0.406], ["In", 0.4992, 0.7546, 0.4051], ["In", 0.7514, 0.5, 0.4011], ["Sb", 0.125, 0.125, 0.3537], ["Sb", 0.375, 0.375, 0.3537], ["Sb", 0.125, 0.625, 0.3537], ["Sb", 0.375, 0.875, 0.3537], ["Sb", 0.625, 0.125, 0.3537], ["Sb", 0.875, 0.375, 0.3537], ["Sb", 0.625, 0.625, 0.3537], ["Sb", 0.875, 0.875, 0.3537], ["In", 0.0, 0.0, 0.3032], ["In", 0.25, 0.25, 0.3032], ["In", 0.0, 0.5, 0.3032], ["In", 0.25, 0.75, 0.3032], ["In", 0.5, 0.0, 0.3032], ["In", 0.75, 0.25, 0.3032], ["In", 0.5, 0.5, 0.3032], ["In", 0.75, 0.75, 0.3032], ["Sb", 0.125, 0.375, 0.2527], ["Sb", 0.375, 0.125, 0.2527], ["Sb", 0.125, 0.875, 0.2527], ["Sb", 0.375, 0.625, 0.2527], ["Sb", 0.625, 0.375, 0.2527], ["Sb", 0.875, 0.125, 0.2527], ["Sb", 0.625, 0.875, 0.2527], ["Sb", 0.875, 0.625, 0.2527], ["In", 0.0, 0.25, 0.2021], ["In", 0.25, 0.0, 0.2021], ["In", 0.0, 0.75, 0.2021], ["In", 0.25, 0.5, 0.2021], ["In", 0.5, 0.25, 0.2021], ["In", 0.75, 0.0, 0.2021], ["In", 0.5, 0.75, 0.2021], ["In", 0.75, 0.5, 0.2021], ["Sb", 0.125, 0.125, 0.1516], ["Sb", 0.375, 0.375, 0.1516], ["Sb", 0.125, 0.625, 0.1516], ["Sb", 0.375, 0.875, 0.1516], ["Sb", 0.625, 0.125, 0.1516], ["Sb", 0.875, 0.375, 0.1516], ["Sb", 0.625, 0.625, 0.1516], ["Sb", 0.875, 0.875, 0.1516], ["In", 0.0028, 0.9972, 0.1005], ["In", 0.2576, 0.2464, 0.0986], ["In", 0.0084, 0.4922, 0.1051], ["In", 0.2591, 0.7408, 0.1009], ["In", 0.5021, 0.9992, 0.1], ["In", 0.7519, 0.2469, 0.101], ["In", 0.4986, 0.5009, 0.0978], ["In", 0.7478, 0.7524, 0.1014], ["Sb", 0.1357, 0.3894, 0.0498], ["Sb", 0.3937, 0.1329, 0.0462], ["Sb", 0.1388, 0.8749, 0.0537], ["Sb", 0.3696, 0.6193, 0.0423], ["Sb", 0.6215, 0.3615, 0.0497], ["Sb", 0.8762, 0.1219, 0.0487], ["Sb", 0.6405, 0.8861, 0.0481], ["Sb", 0.8905, 0.625, 0.0588], ["In", 0.9915, 0.2745, 0.0071], ["In", 0.2835, 0.9831, 0.0037], ["In", 0.0215, 0.7374, 0.007], ["In", 0.2154, 0.5158, 0.9841], ["In", 0.5557, 0.2067, 0.9874], ["In", 0.7369, 0.0417, 0.9881], ["In", 0.4838, 0.7813, 0.0042], ["In", 0.7789, 0.4814, 0.0164], ["O", 0.1849, 0.6133, 0.8922], ["Zr", 0.4786, 0.1478, 0.7816], ["O", 0.3212, 0.4697, 0.7006], ["O", 0.1982, 0.1224, 0.6119], ["O", 0.0797, 0.2226, 0.9532], ["O", 0.1764, 0.6788, 0.7501], ["Zr", 0.3128, 0.4932, 0.6394], ["Zr", 0.9076, 0.732, 0.8693], ["O", 0.4098, 0.2423, 0.7428], ["O", 0.7701, 0.7317, 0.5548], ["Al", 0.0654, 0.3397, 0.7094], ["O", 0.6274, 0.2003, 0.7642], ["O", 0.8158, 0.1696, 0.7044], ["Zr", 0.039, 0.8166, 0.6066], ["O", 0.0467, 0.8335, 0.9458], ["O", 0.4163, 0.072, 0.8956], ["O", 0.4274, 0.3728, 0.5153], ["O", 0.3458, 0.1339, 0.8263], ["Zr", 0.0518, 0.7069, 0.7865], ["Zr", 0.9934, 0.1302, 0.9147], ["O", 0.0742, 0.9981, 0.8867], ["Zr", 0.1079, 0.9512, 0.8275], ["O", 0.5009, 0.2718, 0.5979], ["Al", 0.5135, 0.8894, 0.7346], ["O", 0.6122, 0.972, 0.8858], ["O", 0.0454, 0.2109, 0.8626], ["O", 0.5395, 0.6152, 0.7708], ["O", 0.797, 0.5933, 0.7261], ["O", 0.5844, 0.8301, 0.7727], ["Zr", 0.2868, 0.3236, 0.7232], ["O", 0.8748, 0.2064, 0.794], ["O", 0.9508, 0.8702, 0.5622], ["O", 0.3723, 0.7047, 0.5781], ["Al", 0.8683, 0.0712, 0.8036], ["O", 0.7634, 0.0293, 0.7739], ["Zr", 0.3976, 0.0305, 0.6837], ["O", 0.0331, 0.8011, 0.8383], ["Zr", 0.9366, 0.301, 0.8404], ["O", 0.8644, 0.3628, 0.9858], ["O", 0.777, 0.8733, 0.6184], ["Al", 0.4744, 0.2931, 0.6524], ["O", 0.4253, 0.6, 0.6549], ["O", 0.0932, 0.0538, 0.7271], ["Zr", 0.1599, 0.0385, 0.6701], ["O", 0.1996, 0.0096, 0.9536], ["Al", 0.8169, 0.851, 0.5667], ["O", 0.3644, 0.6751, 0.74], ["O", 0.9832, 0.5733, 0.7547], ["Zr", 0.4497, 0.557, 0.7215], ["O", 0.5718, 0.7751, 0.9426], ["O", 0.2051, 0.2445, 0.7668], ["Al", 0.3771, 0.0077, 0.8473], ["Al", 0.6399, 0.4696, 0.6681], ["O", 0.1297, 0.0348, 0.5451], ["O", 0.1996, 0.8173, 0.5866], ["O", 0.138, 0.8871, 0.6938], ["O", 0.2144, 0.6092, 0.6211], ["Zr", 0.0184, 0.9171, 0.7348], ["O", 0.7302, 0.4151, 0.9237], ["Zr", 0.0292, 0.1052, 0.5921], ["Al", 0.1835, 0.3, 0.9349], ["O", 0.2956, 0.2932, 0.5665], ["O", 0.4835, 0.1586, 0.6611], ["O", 0.3346, 0.5312, 0.9395], ["O", 0.4353, 0.3859, 0.8834], ["Al", 0.4102, 0.4316, 0.827], ["O", 0.3255, 0.9058, 0.5315], ["O", 0.5324, 0.3923, 0.6784], ["O", 0.3799, 0.9038, 0.7256], ["O", 0.1375, 0.4206, 0.7409], ["Zr", 0.8362, 0.545, 0.7821], ["Zr", 0.7337, 0.7434, 0.9551], ["O", 0.4828, 0.0006, 0.8102], ["O", 0.7736, 0.7046, 0.9013], ["O", 0.128, 0.418, 0.918], ["Zr", 0.9114, 0.6669, 0.6953], ["O", 0.7444, 0.3896, 0.7653], ["O", 0.5766, 0.5786, 0.8986], ["O", 0.6446, 0.028, 0.5992], ["O", 0.4924, 0.9698, 0.6382], ["O", 0.4135, 0.4747, 0.591], ["O", 0.9041, 0.3425, 0.5264], ["O", 0.7423, 0.5176, 0.8385], ["O", 0.133, 0.1015, 0.8081], ["O", 0.012, 0.2409, 0.7403], ["O", 0.5297, 0.2288, 0.8324], ["Al", 0.6348, 0.5105, 0.9394], ["Zr", 0.5174, 0.1062, 0.6021], ["O", 0.9156, 0.6444, 0.8197], ["O", 0.9094, 0.975, 0.6926], ["O", 0.2892, 0.7646, 0.6658], ["Al", 0.3131, 0.8115, 0.8684], ["O", 0.7317, 0.8742, 0.8371], ["O", 0.8027, 0.5205, 0.5533], ["O", 0.825, 0.5905, 0.6431], ["O", 0.2496, 0.2399, 0.8934], ["O", 0.5683, 0.8147, 0.6946], ["O", 0.2795, 0.1135, 0.6981], ["O", 0.4058, 0.8994, 0.9728], ["Al", 0.9822, 0.3585, 0.5699], ["Al", 0.7933, 0.298, 0.9473], ["O", 0.8741, 0.784, 0.9782], ["O", 0.5604, 0.7323, 0.8512], ["O", 0.0308, 0.1333, 0.6575], ["O", 0.7702, 0.9464, 0.5352], ["O", 0.8842, 0.2399, 0.9147], ["Zr", 0.6185, 0.8809, 0.6402], ["O", 0.709, 0.1872, 0.5445], ["Al", 0.9152, 0.8908, 0.9469], ["O", 0.711, 0.2021, 0.9653], ["O", 0.0902, 0.3787, 0.8287], ["O", 0.5335, 0.0291, 0.7302], ["O", 0.1239, 0.5656, 0.8132], ["Zr", 0.7778, 0.0721, 0.5689], ["O", 0.0324, 0.6754, 0.5871], ["Al", 0.0609, 0.4668, 0.7808], ["Zr", 0.4955, 0.9698, 0.9283], ["O", 0.0449, 0.4736, 0.553], ["O", 0.9447, 0.4169, 0.6156], ["O", 0.5963, 0.7427, 0.6113], ["O", 0.1671, 0.287, 0.6821], ["O", 0.2766, 0.3498, 0.969], ["Zr", 0.7691, 0.9626, 0.8825], ["O", 0.3508, 0.5439, 0.846], ["Zr", 0.8565, 0.3003, 0.7388], ["O", 0.2941, 0.9731, 0.6417], ["O", 0.5809, 0.61, 0.5396], ["O", 0.3774, 0.481, 0.7738], ["Zr", 0.5776, 0.8791, 0.8321], ["Al", 0.8767, 0.4599, 0.6585], ["O", 0.9704, 0.9883, 0.7899], ["O", 0.5754, 0.0489, 0.9697], ["Zr", 0.0665, 0.5412, 0.6108], ["Al", 0.5184, 0.7012, 0.9016], ["Zr", 0.2851, 0.6123, 0.791], ["Zr", 0.6512, 0.3219, 0.8074], ["Al", 0.9046, 0.1011, 0.6716], ["O", 0.9292, 0.0249, 0.9516], ["O", 0.129, 0.6513, 0.9719], ["O", 0.6219, 0.5275, 0.618], ["O", 0.9633, 0.7705, 0.7414], ["O", 0.7197, 0.6622, 0.79], ["Al", 0.2749, 0.7277, 0.6154], ["O", 0.4619, 0.2459, 0.9374], ["O", 0.2928, 0.7346, 0.8241], ["Al", 0.1391, 0.9221, 0.9242], ["Zr", 0.4162, 0.3971, 0.9438], ["O", 0.1752, 0.4261, 0.6204], ["Al", 0.8282, 0.8787, 0.6699], ["O", 0.777, 0.7725, 0.6977], ["O", 0.2048, 0.8129, 0.9042], ["O", 0.3277, 0.3246, 0.8266], ["O", 0.003, 0.6459, 0.9015], ["O", 0.8553, 0.0723, 0.8578], ["O", 0.8945, 0.8735, 0.8931], ["Zr", 0.075, 0.5064, 0.8753], ["Zr", 0.2574, 0.7964, 0.7207], ["O", 0.1314, 0.8614, 0.7743], ["O", 0.3847, 0.7091, 0.8995], ["Zr", 0.2459, 0.9798, 0.58], ["O", 0.3419, 0.3208, 0.651], ["Zr", 0.5014, 0.6247, 0.6002], ["Zr", 0.6933, 0.0763, 0.7271], ["Zr", 0.7426, 0.6063, 0.5925], ["O", 0.4053, 0.0627, 0.566], ["O", 0.8698, 0.0957, 0.6197], ["Zr", 0.4091, 0.2284, 0.8761], ["Al", 0.1061, 0.1558, 0.7589], ["O", 0.9415, 0.3817, 0.698], ["Al", 0.1193, 0.7108, 0.9221], ["O", 0.9235, 0.4414, 0.8741], ["O", 0.9317, 0.4053, 0.7875], ["O", 0.9996, 0.5604, 0.6675], ["O", 0.7586, 0.9169, 0.9459], ["Zr", 0.205, 0.2748, 0.618], ["Al", 0.3165, 0.5957, 0.8934], ["Al", 0.4187, 0.3518, 0.5685], ["O", 0.7065, 0.5937, 0.9722], ["O", 0.0642, 0.2578, 0.5838], ["O", 0.0896, 0.9664, 0.6174], ["O", 0.9291, 0.0914, 0.5452], ["O", 0.4319, 0.8863, 0.872], ["O", 0.7574, 0.4093, 0.6735], ["Al", 0.7889, 0.4362, 0.8756], ["O", 0.6032, 0.579, 0.6995], ["O", 0.7109, 0.9664, 0.6832], ["Zr", 0.1977, 0.2407, 0.8318], ["O", 0.5426, 0.4483, 0.9679], ["Zr", 0.6084, 0.5959, 0.8247], ["Zr", 0.6635, 0.6985, 0.7321], ["O", 0.2608, 0.9367, 0.8439], ["O", 0.9451, 0.7956, 0.6563], ["O", 0.5511, 0.438, 0.8184], ["O", 0.7672, 0.3194, 0.8489]]}, "definitions": "The barrier for holes is the channel's valence edge less the insulator's, and that for electrons is the insulator's conduction edge less the channel's. By our own rule, the glass's valence edge passes over one filled level for every 20 anions, which in oxides usually puts it 0.2 to 0.7 eV under the highest, and with nitrogen can put it further. Its conduction edge passes over up to as many empty levels that are spread over fewer than ten atoms.", "notes_on_the_results": {"caveats": ["The channel has next to no gap in this calculation, and any that the real one has would lower the barrier for electrons."]}, "run_times": ["r²SCAN and HSE06 on the channel's crystal in our DFT code (8 atoms): 59 s on 16 vCPUs (AMD EPYC).", "melt, quench and vibrations of the glass with PET-MAD, 6 runs (112 atoms): 2,454 to 3,212 s each on 4 vCPUs (AMD EPYC).", "r²SCAN relaxation of the glass in our DFT code, 6 runs (112 atoms): 98 to 473 s each on 16 vCPUs (AMD EPYC, Intel Xeon).", "levels of the glass in our DFT code, once with HSE06 and twice with dielectric-dependent PBE0, 6 runs (112 atoms): 279 to 484 s each on 16 vCPUs (AMD EPYC, Intel Xeon).", "melt and quench of the insulator on the channel with PET-MAD, 10 runs (282 atoms): 693 to 4,387 s each on 16 vCPUs (AMD EPYC, Intel Xeon).", "r²SCAN relaxation of the stack in our DFT code, 10 runs (282 atoms): 493 to 1,653 s each on 16 vCPUs (AMD EPYC, Intel Xeon)."]}